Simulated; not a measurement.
{"formula": "Cd2SnO4", "space_group": "Pbam", "property": "an insulator's quasiparticle gap, as photoemission measures it", "method": {"name": "G₀W₀, starting from the crystal as relaxed in r²SCAN", "program": "dft", "settings": {"start": "HSE06"}, "as_run": ["G₀W₀ from HSE06, by the DFT code, on the structure that r²SCAN relaxed in the DFT code, with the screening's full dependence on frequency and without spin–orbit coupling or phonons."], "by_quantity": ["band gap, least direct gap: G₀W₀ from HSE06"], "in_general": "One step of many-body perturbation theory corrects a starting functional's band edges for screened exchange and correlation. Excitons, phonons and spin–orbit coupling, which usually lower absorption edges, are left out. Started from r²SCAN it averaged 0.1 eV above 24 simple solids' measured gaps, and started from HSE06 0.3, scattering by 0.2. From r²SCAN, shallow filled d levels left gaps too narrow, by 1.4 eV in CuCl and 0.5 in ZnO, probably partly because our basis is incomplete. The DFT code calculates the quasiparticle levels. Our own scripts extrapolate them in plane waves and k-points, interpolate the corrections onto the crystal's denser bands, and for heavy atoms may estimate spin–orbit coupling from its effect in r²SCAN."}, "notes": ["G₀W₀ from HSE06, by the DFT code, on the structure that r²SCAN relaxed in the DFT code, with the screening's full dependence on frequency and without spin–orbit coupling or phonons."], "values": {"band_gap_by_G₀W₀_from_HSE06_in_eV": 2.65, "least_direct_gap_by_G₀W₀_from_HSE06_in_eV": 2.69, "excess_of_the_least_direct_gap_over_the_band_gap_by_G₀W₀_from_HSE06_in_eV": 0.03}, "structure": {"cell": {"a": 5.586, "b": 9.935, "c": 3.2}, "sites": [["Cd", "4g", 0.06, 0.3233, 0], ["Sn", "2b", 0, 0, 0.5], ["O", "4g", 0.2343, 0.0408, 0], ["O", "4h", 0.1361, 0.8082, 0.5]], "relaxed_in": "r²SCAN", "starting_structure": "a measured one from the Crystallography Open Database"}, "notes_on_the_results": {"notes": ["Band gap by G₀W₀: 2.65 eV, indirect, from the zone-boundary point k = (0, 0, 0.5) to Γ. The least direct gap is 2.69 eV, at Γ. Other k-points, in another valley or along a flat band, lie so near an edge in energy that whether the gap is direct is too close to tell. Taken at face value, the valence band is 0.01 eV lower at the zone-boundary point k = (0, 0.5, 0) than at the zone-boundary point k = (0, 0, 0.5). Here k is in the reciprocal axes of the conventional cell.", "In HSE06, G₀W₀'s two edge states lie 2.05 eV apart. With bare exact exchange in place of HSE06's exchange and correlation they would lie 9.7 eV apart, so screening takes back 7.1 eV. The quasiparticles' weights Z are 0.78 at the top and 0.85 at the bottom.", "Convergence: 64 k-points, with the screening and the empty bands cut off at 100 eV, give an unconverged 2.19 eV. Extrapolating the mesh, from 30 and 64 points, changes that by −0.01 eV. Extrapolating the basis, by runs with harder PAW files and cutoffs of up to 260 eV on a coarser mesh, from r²SCAN, and by a remainder that is fitted to higher cutoffs in small cells, changes it by +0.47 eV. The numerical error is about ±0.08 eV, mostly from the basis."], "on_the_method": {"caveats": ["The numerical error is about ±0.08 eV, mostly from the basis."], "uncertainty_of_the_calculation": {"band gap": "0.08 eV"}}}, "run_times": {"this_calculation": ["G₀W₀@HSE06 quasiparticle energies with their ground state, 2 runs (14 atoms, 481 bands, 100 eV screening cutoff): 40 s (30 k-points) and 47 s (64 k-points) on 16 vCPUs.", "G₀W₀@r²SCAN quasiparticle energies with their ground state, 3 runs (14 atoms, 4 k-points): from 14 s (481 bands, 100 eV screening cutoff) to 46 s (941 bands, 165 eV screening cutoff) on 4 vCPUs (AMD EPYC), summing to 91 s.", "G₀W₀@r²SCAN quasiparticle energies with their ground state (14 atoms, 4 k-points, 1,777 bands, 260 eV screening cutoff): 35 s on 16 vCPUs (AMD EPYC).", "r²SCAN single point with band energies, 2 runs (14 atoms, 60 k-points): 6 s (bands at 24 k-points) and 7 s (bands at 1 k-point) on 4 vCPUs.", "r²SCAN+SOC single point with band energies (14 atoms, 60 k-points, with a search for the band edges over many further k-points): 24 s on 16 vCPUs (Intel Xeon).", "Together these used 46 vCPU-minutes."]}}